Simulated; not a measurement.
{"series": "on bare Mo(110): AlL₃ dissociates at its bond to L", "what_changes": "the ligand L", "about": "These values are gathered from the members' own records, and the series may have further members that aren't given here. A pair of members is compared in the methods that have both. The methods disagree on it if two put it in opposite orders, each by more than any stated margin, and it's otherwise too close to tell if one is within that margin. Signs are counted likewise. A percentage is null where the mean size is within the margin. Agreement between methods doesn't show that they're right.", "quantities": [{"quantity": "the adsorption energy, in eV", "methods_and_checks": ["Plane-wave PAW DFT on slabs in the DFT code, with no zero-point terms. A learned potential proposed the structures, r²SCAN+rVV10 converged them, and any other method is a single point on those. This sort of step missed our check against measurements. Against 10 barriers from the gas to the dissociation of H₂, CH₄ and NH₃ on elemental metals, derived from experiments, r²SCAN+rVV10 was off by 0.34 eV on average (55% of their mean size), and too low in 9. Of 24 differences over 0.3 eV between those cases, r²SCAN+rVV10 had the right sign in 24, and was off by 0.26 eV (35%) on average. Most of the references are for a rigid face, where ours relaxes. That of H₂ on Ru is on the way in from the gas, where ours is a later saddle. No precursor was checked. RPBE has no dispersion term, so can put a state that dispersion binds, as it does a large adsorbed molecule, far too high. The methods' agreement is therefore also counted without it."], "members": [{"member": "Cl (monomer)", "note": "Its own record lists a doubt.", "r²SCAN+rVV10": -2.73, "rev-vdW-DF2": -2.44, "RPBE": -1.3}, {"member": "Me (monomer)", "r²SCAN+rVV10": -2.16, "rev-vdW-DF2": -1.85, "RPBE": -0.56}], "agreement": {"margin": 0.03, "all methods but RPBE": {"on_each_member's_sign": {"agree": 2, "disagree": 0}, "on_each_pair's_order": {"agree": 1, "disagree": 0}}, "all methods": {"on_each_member's_sign": {"agree": 2, "disagree": 0}, "on_each_pair's_order": {"agree": 1, "disagree": 0}}, "rev-vdW-DF2 against r²SCAN+rVV10": {"on_each_member's_sign": {"agree": 2, "disagree": 0}, "on_each_pair's_order": {"agree": 1, "disagree": 0}, "mean_difference": 0.3, "mean_absolute_difference_as_percent_of_the_mean_size": 12.3, "mean_absolute_difference_in_changes_between_members_as_percent_of_their_mean_size": 3.5}, "RPBE against r²SCAN+rVV10": {"on_each_member's_sign": {"agree": 2, "disagree": 0}, "on_each_pair's_order": {"agree": 1, "disagree": 0}, "mean_difference": 1.52, "mean_absolute_difference_as_percent_of_the_mean_size": 62.0, "mean_absolute_difference_in_changes_between_members_as_percent_of_their_mean_size": 29.8}}}]}